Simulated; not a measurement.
{"formula": "TiNi4Ir", "space_group": "C2/m", "property": "magnetocrystalline anisotropy and orbital moments", "method": {"name": "r²SCAN with spin–orbit coupling, in the projected form, by second variation, summed by tetrahedra, without the spins' canting", "program": "dft", "known_error": "On 20 ferromagnetic metals in our tests, given their measured structures and orders, it had the measured easy direction for 16 and the anisotropy constant within a factor of two for 10, but another order can reverse its sign. r²SCAN has no unique form for spins that can tilt. On 60 random magnets with small cells, in the DFT code but with smearing, older PAW data and coarser k-meshes, the spin–orbit part in its multicollinear form, which we trust less, differed from the projected form's by a median of 21%, and had the other sign for 6."}, "notes": ["With so heavy an element, second variation can be a third off a self-consistent result.", "The anisotropy is for 0 K, and includes the dipolar energy. We haven't tested the orbital moments against measurements.", "An element's sites are numbered as they come in the structure."], "caution": "Some of these results are doubtful; see the notes after them.", "structure": {"cell": {"a": 4.424, "b": 7.673, "c": 4.397, "beta": 108.63}, "sites": [["Ti", "2a", 0, 0, 0], ["Ni", "4g", 0, 0.3327, 0], ["Ni", "4h", 0, 0.1723, 0.5], ["Ir", "2d", 0, 0.5, 0.5]], "relaxed_in": "r²SCAN", "starting_structure": "a calculated one from the Alexandria database"}, "values": {"anisotropy_constant_MJ_per_m3": 0.32, "anisotropy_energy_meV_per_magnetic_atom": 0.047, "hard_axis": "[0.47 0 1]", "direction_is_clear_of_the_k_point_error": false, "spin_magnetisation_T": 0.12, "orbital_moments_μB": {"spins along [1 0 −0.18]": {"Ti": -0.005, "Ni1": 0.009, "Ni2": 0.014, "Ir": 0.014}, "spins along b": {"Ti": -0.003, "Ni1": 0.004, "Ni2": 0.011, "Ir": 0.023}}}, "ground_state": {"method": "r²SCAN", "program": "dft", "energy_above_hull_meV_per_atom": 83, "magnetic_order": "ferromagnetic", "kind_of_order_is_decided_in_this_method": false}, "notes_on_the_results": {"notes": ["Spin–orbit coupling is added to the collinear state by second variation. In r²SCAN the spin moments within atomic spheres are Ti −0.08, Ni1 0.07, Ni2 0.27, Ir 0.21 μB. The magnetic atoms are taken to be those of Ni2 and Ir.", "The easiest direction comes out as [1 0 −0.18]. Spins along b cost 0.047 meV per magnetic atom more, and along [0.47 0 1], the hardest, 1.964. The barrier between the first two is K = 0.32 MJ/m³, to within about 0.24 from the k-points and how they are summed. K is too near its error, so which direction is easier isn't settled.", "In meV per magnetic atom, the energy along b less that along [1 0 −0.18] is made of +0.057 from spin–orbit coupling in second variation with smearing, −0.010 from removing the smearing and +0.000 from the dipolar fields between the atoms (without a sample's shape). Half the change in each element's spin–orbit energy is Ti +0.001, Ni +0.010, Ir +0.051. That splits what two elements cause together equally between them, and would add up to the first part if second order were exact.", "Orbital moments are means over a site's atoms, projected on orthogonalised (Löwdin) atomic orbitals, in second variation, and positive where parallel to the atom's spin.", "The anisotropy field 2|K|/M would be 6.7 T and the hardness 5.31, but no field, magnetic hardness or energy product is given as a value, since K's sign isn't settled.", "The dipolar part is summed over the spin density of the run without spin–orbit coupling. It leaves out each atom's field on itself, taking an atom to be all the points that lie nearest to it.", "In its projected form, r²SCAN sees the spin density only along the direction that is being tested, so a tilt of the spins away from that direction has no exchange field. Symmetry lets the spins cant when they lie along some of these directions. The projected form leaves out the energy of that canting, which can exceed the whole anisotropy, and reverse its sign.", "The finest k-mesh has 14,175 points. The directions' energies are summed on it by tetrahedra, which have no smearing but converge more slowly with the k-mesh. The density, the spin and orbital moments and the elements' shares have a Gaussian smearing of 0.1 eV. The PAW data and the cutoff, of 627 eV, are the defaults of the DFT code.", "The remaining notes are on the crystal's structure and ground state.", "The magnetic order is undecided, since the lowest states are too close to rank with confidence. DFT often gives a metal weak moments that the real one lacks, so this one's may not be real.", "The moments vanish in a run with spin–orbit coupling, so the magnetic order that is given may exist only without it."]}, "run_times": {"this_property": ["r²SCAN single point (6 atoms, 525 k-points, spin-polarised): 37 s on 4 vCPUs (Intel Xeon).", "NumPy and SciPy, dipolar sum over the spin density: 3 s on 4 vCPUs (Intel Xeon).", "r²SCAN single point with force-theorem magnetic anisotropy, continued from the converged state, 2 runs (6 atoms, 525 k-points, spin-polarised): 5.7 min (4,200-point k-mesh for the non-self-consistent bands) and 17 min (14,175-point k-mesh for the non-self-consistent bands) on 4 vCPUs (Intel Xeon).", "Together these used 92 vCPU-minutes."]}}